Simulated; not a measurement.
{"series": "the step X• + H₂ → X–H + H (X is the site's own atom), at the dangling bonds in a stack of SiO₂ on 4H-SiC(11-20)", "what_changes": "the site", "about": "These values are gathered from the members' own records, and the series may have further members that aren't given here. A pair of members is compared in the methods that have both. The methods disagree on it if two put it in opposite orders, each by more than any stated margin, and it's otherwise too close to tell if one is within that margin. Signs are counted likewise. A percentage is null where the mean size is within the margin. Agreement between methods doesn't show that they're right.", "quantities": [{"quantity": "the barrier from the start, in eV", "methods_and_checks": ["Plane-wave PAW DFT, with waves that fade out about a cutoff of 510 eV and end at 561, the one k-point (¼, ¼, ¼) and 0.01 eV of Gaussian smearing. A learned potential proposed each route, and r²SCAN and HSE06 each relaxed its ends and its elastic band, unless a member's note says otherwise. The other hybrids are single points on HSE06's path, and the other functionals on r²SCAN's. Each member has its own lowest route, so the partner atoms can differ, as well as what the series changes. A route has a start and an end. Each is this route's own local minimum, with the reactants or the products side by side, and their lowest form can lie well under it. A site alone was relaxed once from the clean stack's structure, with no search for lower forms. Against 10 measured activation energies of H₂'s reaction with dangling bonds and of the H's loss, with zero-point terms, HSE06 was 0.35 eV off on average (16% of their size). That missed our marks, but beat predicting no change between like cases. The others' mean misses were: HISS 0.36 eV (17%), r²SCAN 0.39 eV (18%). At the Si and Ge of a channel, its barriers counted from H₂ in the gas were on average 0.33 eV too low (21%), and its energies to free an H atom 0.48 eV too high (18%). Some of the measured barriers count from H₂ dissolved in the oxide, which could move that first error by 0.1 eV (6%) either way. Those are all in Si, SiGe, SiC or SiO₂, and no other material's, passivant's or step's energy was checked."], "members": [{"member": "a dangling bond on C, backed by three Si, at H161, 0.8 Å into the 4H-SiC from interface 1, 4H-SiC(11-20) under SiO₂", "HSE06": 0.33, "HISS": 0.44, "LC-ωPBE": 0.42, "r²SCAN": 0.35, "r²SCAN+rVV10": 0.34, "RPBE": 0.31}, {"member": "a dangling bond on C, backed by three Si, at H163, 0.8 Å into the 4H-SiC from interface 2, 4H-SiC(11-20) under SiO₂", "HSE06": 0.87, "HISS": 0.99, "LC-ωPBE": 0.97, "r²SCAN": 0.9, "r²SCAN+rVV10": 0.88, "RPBE": 0.89}, {"member": "a dangling bond on Si, backed by three C, at H162, 0.8 Å into the 4H-SiC from interface 1, 4H-SiC(11-20) under SiO₂", "note": "In r²SCAN the end lies under 0.03 eV below the top, and so is hardly a minimum.", "HSE06": 0.7, "HISS": 0.68, "LC-ωPBE": 0.67, "r²SCAN": 0.67, "r²SCAN+rVV10": 0.66, "RPBE": 0.78}, {"member": "a dangling bond on Si, backed by three C, at H164, 0.8 Å into the 4H-SiC from interface 2, 4H-SiC(11-20) under SiO₂", "note": "In HSE06 and r²SCAN the start's H₂ is stretched, so it is bound to the site and not free.", "HSE06": 0.09, "HISS": 0.11, "LC-ωPBE": 0.06, "r²SCAN": 0.1, "r²SCAN+rVV10": 0.09, "RPBE": 0.12}], "agreement": {"margin": 0.05, "all methods": {"on_each_member's_sign": {"agree": 4, "disagree": 0}, "on_each_pair's_order": {"agree": 6, "disagree": 0}}, "HISS against HSE06": {"on_each_member's_sign": {"agree": 4, "disagree": 0}, "on_each_pair's_order": {"agree": 6, "disagree": 0}, "mean_difference": 0.0575, "mean_absolute_difference_as_percent_of_the_mean_size": 13.6, "mean_absolute_difference_in_changes_between_members_as_percent_of_their_mean_size": 18.8}, "LC-ωPBE against HSE06": {"on_each_member's_sign": {"agree": 4, "disagree": 0}, "on_each_pair's_order": {"agree": 6, "disagree": 0}, "mean_difference": 0.0325, "mean_absolute_difference_as_percent_of_the_mean_size": 12.6, "mean_absolute_difference_in_changes_between_members_as_percent_of_their_mean_size": 18.8}, "r²SCAN against HSE06": {"on_each_member's_sign": {"agree": 4, "disagree": 0}, "on_each_pair's_order": {"agree": 6, "disagree": 0}, "mean_difference": 0.0075, "mean_absolute_difference_as_percent_of_the_mean_size": 4.5, "mean_absolute_difference_in_changes_between_members_as_percent_of_their_mean_size": 7.0}, "r²SCAN+rVV10 against HSE06": {"on_each_member's_sign": {"agree": 4, "disagree": 0}, "on_each_pair's_order": {"agree": 6, "disagree": 0}, "mean_difference": -0.005, "mean_absolute_difference_as_percent_of_the_mean_size": 3.0, "mean_absolute_difference_in_changes_between_members_as_percent_of_their_mean_size": 5.9}, "RPBE against HSE06": {"on_each_member's_sign": {"agree": 4, "disagree": 0}, "on_each_pair's_order": {"agree": 6, "disagree": 0}, "mean_difference": 0.0275, "mean_absolute_difference_as_percent_of_the_mean_size": 7.5, "mean_absolute_difference_in_changes_between_members_as_percent_of_their_mean_size": 11.4}}}, {"quantity": "the reverse barrier, in eV", "methods_and_checks": ["Plane-wave PAW DFT, with waves that fade out about a cutoff of 510 eV and end at 561, the one k-point (¼, ¼, ¼) and 0.01 eV of Gaussian smearing. A learned potential proposed each route, and r²SCAN and HSE06 each relaxed its ends and its elastic band, unless a member's note says otherwise. The other hybrids are single points on HSE06's path, and the other functionals on r²SCAN's. Each member has its own lowest route, so the partner atoms can differ, as well as what the series changes. A route has a start and an end. Each is this route's own local minimum, with the reactants or the products side by side, and their lowest form can lie well under it. A site alone was relaxed once from the clean stack's structure, with no search for lower forms. Against 10 measured activation energies of H₂'s reaction with dangling bonds and of the H's loss, with zero-point terms, HSE06 was 0.35 eV off on average (16% of their size). That missed our marks, but beat predicting no change between like cases. The others' mean misses were: HISS 0.36 eV (17%), r²SCAN 0.39 eV (18%). At the Si and Ge of a channel, its barriers counted from H₂ in the gas were on average 0.33 eV too low (21%), and its energies to free an H atom 0.48 eV too high (18%). Some of the measured barriers count from H₂ dissolved in the oxide, which could move that first error by 0.1 eV (6%) either way. Those are all in Si, SiGe, SiC or SiO₂, and no other material's, passivant's or step's energy was checked."], "members": [{"member": "a dangling bond on C, backed by three Si, at H161, 0.8 Å into the 4H-SiC from interface 1, 4H-SiC(11-20) under SiO₂", "HSE06": 0.47, "HISS": 0.57, "LC-ωPBE": 0.63, "r²SCAN": 0.36, "r²SCAN+rVV10": 0.37, "RPBE": 0.35}, {"member": "a dangling bond on C, backed by three Si, at H163, 0.8 Å into the 4H-SiC from interface 2, 4H-SiC(11-20) under SiO₂", "HSE06": 0.68, "HISS": 0.81, "LC-ωPBE": 0.86, "r²SCAN": 0.58, "r²SCAN+rVV10": 0.59, "RPBE": 0.52}, {"member": "a dangling bond on Si, backed by three C, at H162, 0.8 Å into the 4H-SiC from interface 1, 4H-SiC(11-20) under SiO₂", "note": "In r²SCAN the end lies under 0.03 eV below the top, and so is hardly a minimum.", "HSE06": 0.07, "HISS": 0.13, "LC-ωPBE": 0.17, "r²SCAN": 0.02, "r²SCAN+rVV10": 0.02, "RPBE": 0.0}, {"member": "a dangling bond on Si, backed by three C, at H164, 0.8 Å into the 4H-SiC from interface 2, 4H-SiC(11-20) under SiO₂", "note": "In HSE06 and r²SCAN the start's H₂ is stretched, so it is bound to the site and not free.", "HSE06": 0.05, "HISS": 0.1, "LC-ωPBE": 0.11, "r²SCAN": 0.06, "r²SCAN+rVV10": 0.05, "RPBE": 0.03}], "agreement": {"margin": 0.05, "all methods": {"on_each_member's_sign": {"agree": 2, "disagree": 0, "too_close_to_tell": 2}, "on_each_pair's_order": {"agree": 5, "disagree": 0, "too_close_to_tell": 1}}, "HISS against HSE06": {"on_each_member's_sign": {"agree": 3, "disagree": 0, "too_close_to_tell": 1}, "on_each_pair's_order": {"agree": 5, "disagree": 0, "too_close_to_tell": 1}, "mean_difference": 0.085, "mean_absolute_difference_as_percent_of_the_mean_size": 26.8, "mean_absolute_difference_in_changes_between_members_as_percent_of_their_mean_size": 12.2}, "LC-ωPBE against HSE06": {"on_each_member's_sign": {"agree": 3, "disagree": 0, "too_close_to_tell": 1}, "on_each_pair's_order": {"agree": 5, "disagree": 0, "too_close_to_tell": 1}, "mean_difference": 0.125, "mean_absolute_difference_as_percent_of_the_mean_size": 39.4, "mean_absolute_difference_in_changes_between_members_as_percent_of_their_mean_size": 18.3}, "r²SCAN against HSE06": {"on_each_member's_sign": {"agree": 2, "disagree": 0, "too_close_to_tell": 2}, "on_each_pair's_order": {"agree": 5, "disagree": 0, "too_close_to_tell": 1}, "mean_difference": -0.0625, "mean_absolute_difference_as_percent_of_the_mean_size": 21.3, "mean_absolute_difference_in_changes_between_members_as_percent_of_their_mean_size": 17.9}, "r²SCAN+rVV10 against HSE06": {"on_each_member's_sign": {"agree": 2, "disagree": 0, "too_close_to_tell": 2}, "on_each_pair's_order": {"agree": 5, "disagree": 0, "too_close_to_tell": 1}, "mean_difference": -0.06, "mean_absolute_difference_as_percent_of_the_mean_size": 18.9, "mean_absolute_difference_in_changes_between_members_as_percent_of_their_mean_size": 14.8}, "RPBE against HSE06": {"on_each_member's_sign": {"agree": 2, "disagree": 0, "too_close_to_tell": 2}, "on_each_pair's_order": {"agree": 5, "disagree": 0, "too_close_to_tell": 1}, "mean_difference": -0.0925, "mean_absolute_difference_as_percent_of_the_mean_size": 29.1, "mean_absolute_difference_in_changes_between_members_as_percent_of_their_mean_size": 20.5}}}, {"quantity": "the reaction energy, in eV", "methods_and_checks": ["Plane-wave PAW DFT, with waves that fade out about a cutoff of 510 eV and end at 561, the one k-point (¼, ¼, ¼) and 0.01 eV of Gaussian smearing. A learned potential proposed each route, and r²SCAN and HSE06 each relaxed its ends and its elastic band, unless a member's note says otherwise. The other hybrids are single points on HSE06's path, and the other functionals on r²SCAN's. Each member has its own lowest route, so the partner atoms can differ, as well as what the series changes. A route has a start and an end. Each is this route's own local minimum, with the reactants or the products side by side, and their lowest form can lie well under it. A site alone was relaxed once from the clean stack's structure, with no search for lower forms. Against 10 measured activation energies of H₂'s reaction with dangling bonds and of the H's loss, with zero-point terms, HSE06 was 0.35 eV off on average (16% of their size). That missed our marks, but beat predicting no change between like cases. The others' mean misses were: HISS 0.36 eV (17%), r²SCAN 0.39 eV (18%). At the Si and Ge of a channel, its barriers counted from H₂ in the gas were on average 0.33 eV too low (21%), and its energies to free an H atom 0.48 eV too high (18%). Some of the measured barriers count from H₂ dissolved in the oxide, which could move that first error by 0.1 eV (6%) either way. Those are all in Si, SiGe, SiC or SiO₂, and no other material's, passivant's or step's energy was checked."], "members": [{"member": "a dangling bond on C, backed by three Si, at H161, 0.8 Å into the 4H-SiC from interface 1, 4H-SiC(11-20) under SiO₂", "HSE06": -0.14, "HISS": -0.13, "LC-ωPBE": -0.21, "r²SCAN": -0.01, "r²SCAN+rVV10": -0.03, "RPBE": -0.04}, {"member": "a dangling bond on C, backed by three Si, at H163, 0.8 Å into the 4H-SiC from interface 2, 4H-SiC(11-20) under SiO₂", "HSE06": 0.19, "HISS": 0.18, "LC-ωPBE": 0.11, "r²SCAN": 0.32, "r²SCAN+rVV10": 0.29, "RPBE": 0.37}, {"member": "a dangling bond on Si, backed by three C, at H162, 0.8 Å into the 4H-SiC from interface 1, 4H-SiC(11-20) under SiO₂", "note": "In r²SCAN the end lies under 0.03 eV below the top, and so is hardly a minimum.", "HSE06": 0.63, "HISS": 0.55, "LC-ωPBE": 0.5, "r²SCAN": 0.65, "r²SCAN+rVV10": 0.64, "RPBE": 0.77}, {"member": "a dangling bond on Si, backed by three C, at H164, 0.8 Å into the 4H-SiC from interface 2, 4H-SiC(11-20) under SiO₂", "note": "In HSE06 and r²SCAN the start's H₂ is stretched, so it is bound to the site and not free.", "HSE06": 0.04, "HISS": 0.01, "LC-ωPBE": -0.05, "r²SCAN": 0.04, "r²SCAN+rVV10": 0.04, "RPBE": 0.1}], "agreement": {"margin": 0.05, "all methods": {"on_each_member's_sign": {"agree": 2, "disagree": 0, "too_close_to_tell": 2}, "on_each_pair's_order": {"agree": 5, "disagree": 0, "too_close_to_tell": 1}}, "HISS against HSE06": {"on_each_member's_sign": {"agree": 3, "disagree": 0, "too_close_to_tell": 1}, "on_each_pair's_order": {"agree": 6, "disagree": 0}, "mean_difference": -0.0275, "mean_absolute_difference_as_percent_of_the_mean_size": 13.0, "mean_absolute_difference_in_changes_between_members_as_percent_of_their_mean_size": 11.8}, "LC-ωPBE against HSE06": {"on_each_member's_sign": {"agree": 3, "disagree": 0, "too_close_to_tell": 1}, "on_each_pair's_order": {"agree": 6, "disagree": 0}, "mean_difference": -0.0925, "mean_absolute_difference_as_percent_of_the_mean_size": 37.0, "mean_absolute_difference_in_changes_between_members_as_percent_of_their_mean_size": 7.7}, "r²SCAN against HSE06": {"on_each_member's_sign": {"agree": 2, "disagree": 0, "too_close_to_tell": 2}, "on_each_pair's_order": {"agree": 5, "disagree": 0, "too_close_to_tell": 1}, "mean_difference": 0.07, "mean_absolute_difference_as_percent_of_the_mean_size": 28.0, "mean_absolute_difference_in_changes_between_members_as_percent_of_their_mean_size": 20.3}, "r²SCAN+rVV10 against HSE06": {"on_each_member's_sign": {"agree": 2, "disagree": 0, "too_close_to_tell": 2}, "on_each_pair's_order": {"agree": 6, "disagree": 0}, "mean_difference": 0.055, "mean_absolute_difference_as_percent_of_the_mean_size": 22.0, "mean_absolute_difference_in_changes_between_members_as_percent_of_their_mean_size": 17.1}, "RPBE against HSE06": {"on_each_member's_sign": {"agree": 2, "disagree": 0, "too_close_to_tell": 2}, "on_each_pair's_order": {"agree": 6, "disagree": 0}, "mean_difference": 0.12, "mean_absolute_difference_as_percent_of_the_mean_size": 48.0, "mean_absolute_difference_in_changes_between_members_as_percent_of_their_mean_size": 16.3}}}, {"quantity": "the top's height over the separated reactants, with the site neutral, any molecule in the gas and any carrier at the band edge of 4H-SiC, in eV", "methods_and_checks": ["Plane-wave PAW DFT, with waves that fade out about a cutoff of 510 eV and end at 561, the one k-point (¼, ¼, ¼) and 0.01 eV of Gaussian smearing. A learned potential proposed each route, and r²SCAN and HSE06 each relaxed its ends and its elastic band, unless a member's note says otherwise. The other hybrids are single points on HSE06's path, and the other functionals on r²SCAN's. Each member has its own lowest route, so the partner atoms can differ, as well as what the series changes. A route has a start and an end. Each is this route's own local minimum, with the reactants or the products side by side, and their lowest form can lie well under it. A site alone was relaxed once from the clean stack's structure, with no search for lower forms. Against 10 measured activation energies of H₂'s reaction with dangling bonds and of the H's loss, with zero-point terms, HSE06 was 0.35 eV off on average (16% of their size). That missed our marks, but beat predicting no change between like cases. The others' mean misses were: HISS 0.36 eV (17%), r²SCAN 0.39 eV (18%). At the Si and Ge of a channel, its barriers counted from H₂ in the gas were on average 0.33 eV too low (21%), and its energies to free an H atom 0.48 eV too high (18%). Some of the measured barriers count from H₂ dissolved in the oxide, which could move that first error by 0.1 eV (6%) either way. Those are all in Si, SiGe, SiC or SiO₂, and no other material's, passivant's or step's energy was checked."], "members": [{"member": "a dangling bond on C, backed by three Si, at H161, 0.8 Å into the 4H-SiC from interface 1, 4H-SiC(11-20) under SiO₂", "HSE06": 0.6, "HISS": 0.65, "LC-ωPBE": 0.68, "r²SCAN": 0.56, "r²SCAN+rVV10": 0.45, "RPBE": 0.89}, {"member": "a dangling bond on C, backed by three Si, at H163, 0.8 Å into the 4H-SiC from interface 2, 4H-SiC(11-20) under SiO₂", "HSE06": 0.99, "HISS": 1.06, "LC-ωPBE": 1.08, "r²SCAN": 0.95, "r²SCAN+rVV10": 0.83, "RPBE": 1.24}, {"member": "a dangling bond on Si, backed by three C, at H162, 0.8 Å into the 4H-SiC from interface 1, 4H-SiC(11-20) under SiO₂", "note": "In r²SCAN the end lies under 0.03 eV below the top, and so is hardly a minimum.", "HSE06": 0.81, "HISS": 0.76, "LC-ωPBE": 0.79, "r²SCAN": 0.73, "r²SCAN+rVV10": 0.62, "RPBE": 1.15}, {"member": "a dangling bond on Si, backed by three C, at H164, 0.8 Å into the 4H-SiC from interface 2, 4H-SiC(11-20) under SiO₂", "note": "In HSE06 and r²SCAN the start's H₂ is stretched, so it is bound to the site and not free.", "HSE06": 1.27, "HISS": 1.3, "LC-ωPBE": 1.29, "r²SCAN": 1.22, "r²SCAN+rVV10": 1.11, "RPBE": 1.59}], "agreement": {"margin": 0.05, "all methods": {"on_each_member's_sign": {"agree": 4, "disagree": 0}, "on_each_pair's_order": {"agree": 6, "disagree": 0}}, "HISS against HSE06": {"on_each_member's_sign": {"agree": 4, "disagree": 0}, "on_each_pair's_order": {"agree": 6, "disagree": 0}, "mean_difference": 0.025, "mean_absolute_difference_as_percent_of_the_mean_size": 5.4, "mean_absolute_difference_in_changes_between_members_as_percent_of_their_mean_size": 17.4}, "LC-ωPBE against HSE06": {"on_each_member's_sign": {"agree": 4, "disagree": 0}, "on_each_pair's_order": {"agree": 6, "disagree": 0}, "mean_difference": 0.0425, "mean_absolute_difference_as_percent_of_the_mean_size": 5.7, "mean_absolute_difference_in_changes_between_members_as_percent_of_their_mean_size": 17.8}, "r²SCAN against HSE06": {"on_each_member's_sign": {"agree": 4, "disagree": 0}, "on_each_pair's_order": {"agree": 6, "disagree": 0}, "mean_difference": -0.0525, "mean_absolute_difference_as_percent_of_the_mean_size": 5.7, "mean_absolute_difference_in_changes_between_members_as_percent_of_their_mean_size": 5.9}, "r²SCAN+rVV10 against HSE06": {"on_each_member's_sign": {"agree": 4, "disagree": 0}, "on_each_pair's_order": {"agree": 6, "disagree": 0}, "mean_difference": -0.165, "mean_absolute_difference_as_percent_of_the_mean_size": 18.0, "mean_absolute_difference_in_changes_between_members_as_percent_of_their_mean_size": 5.5}, "RPBE against HSE06": {"on_each_member's_sign": {"agree": 4, "disagree": 0}, "on_each_pair's_order": {"agree": 6, "disagree": 0}, "mean_difference": 0.3, "mean_absolute_difference_as_percent_of_the_mean_size": 32.7, "mean_absolute_difference_in_changes_between_members_as_percent_of_their_mean_size": 13.7}}}, {"quantity": "the reaction energy between the separated reactants and products, in eV", "methods_and_checks": ["Plane-wave PAW DFT, with waves that fade out about a cutoff of 510 eV and end at 561, the one k-point (¼, ¼, ¼) and 0.01 eV of Gaussian smearing. A learned potential proposed each route, and r²SCAN and HSE06 each relaxed its ends and its elastic band, unless a member's note says otherwise. The other hybrids are single points on HSE06's path, and the other functionals on r²SCAN's. Each member has its own lowest route, so the partner atoms can differ, as well as what the series changes. A route has a start and an end. Each is this route's own local minimum, with the reactants or the products side by side, and their lowest form can lie well under it. A site alone was relaxed once from the clean stack's structure, with no search for lower forms. Against 10 measured activation energies of H₂'s reaction with dangling bonds and of the H's loss, with zero-point terms, HSE06 was 0.35 eV off on average (16% of their size). That missed our marks, but beat predicting no change between like cases. The others' mean misses were: HISS 0.36 eV (17%), r²SCAN 0.39 eV (18%). At the Si and Ge of a channel, its barriers counted from H₂ in the gas were on average 0.33 eV too low (21%), and its energies to free an H atom 0.48 eV too high (18%). Some of the measured barriers count from H₂ dissolved in the oxide, which could move that first error by 0.1 eV (6%) either way. Those are all in Si, SiGe, SiC or SiO₂, and no other material's, passivant's or step's energy was checked."], "members": [{"member": "a dangling bond on C, backed by three Si, at H161, 0.8 Å into the 4H-SiC from interface 1, 4H-SiC(11-20) under SiO₂", "HSE06": 0.06, "HISS": 0.03, "LC-ωPBE": -0.02, "r²SCAN": 0.26, "r²SCAN+rVV10": 0.21, "RPBE": 0.34}, {"member": "a dangling bond on C, backed by three Si, at H163, 0.8 Å into the 4H-SiC from interface 2, 4H-SiC(11-20) under SiO₂", "HSE06": 0.21, "HISS": 0.18, "LC-ωPBE": 0.13, "r²SCAN": 0.41, "r²SCAN+rVV10": 0.37, "RPBE": 0.48}, {"member": "a dangling bond on Si, backed by three C, at H162, 0.8 Å into the 4H-SiC from interface 1, 4H-SiC(11-20) under SiO₂", "note": "In r²SCAN the end lies under 0.03 eV below the top, and so is hardly a minimum.", "HSE06": 0.66, "HISS": 0.57, "LC-ωPBE": 0.55, "r²SCAN": 0.77, "r²SCAN+rVV10": 0.74, "RPBE": 0.92}, {"member": "a dangling bond on Si, backed by three C, at H164, 0.8 Å into the 4H-SiC from interface 2, 4H-SiC(11-20) under SiO₂", "note": "In HSE06 and r²SCAN the start's H₂ is stretched, so it is bound to the site and not free.", "HSE06": 0.87, "HISS": 0.77, "LC-ωPBE": 0.75, "r²SCAN": 0.98, "r²SCAN+rVV10": 0.94, "RPBE": 1.16}], "agreement": {"margin": 0.05, "all methods": {"on_each_member's_sign": {"agree": 3, "disagree": 0, "too_close_to_tell": 1}, "on_each_pair's_order": {"agree": 6, "disagree": 0}}, "HISS against HSE06": {"on_each_member's_sign": {"agree": 3, "disagree": 0, "too_close_to_tell": 1}, "on_each_pair's_order": {"agree": 6, "disagree": 0}, "mean_difference": -0.0625, "mean_absolute_difference_as_percent_of_the_mean_size": 13.9, "mean_absolute_difference_in_changes_between_members_as_percent_of_their_mean_size": 9.4}, "LC-ωPBE against HSE06": {"on_each_member's_sign": {"agree": 3, "disagree": 0, "too_close_to_tell": 1}, "on_each_pair's_order": {"agree": 6, "disagree": 0}, "mean_difference": -0.0975, "mean_absolute_difference_as_percent_of_the_mean_size": 21.7, "mean_absolute_difference_in_changes_between_members_as_percent_of_their_mean_size": 5.2}, "r²SCAN against HSE06": {"on_each_member's_sign": {"agree": 4, "disagree": 0}, "on_each_pair's_order": {"agree": 6, "disagree": 0}, "mean_difference": 0.155, "mean_absolute_difference_as_percent_of_the_mean_size": 34.4, "mean_absolute_difference_in_changes_between_members_as_percent_of_their_mean_size": 12.5}, "r²SCAN+rVV10 against HSE06": {"on_each_member's_sign": {"agree": 4, "disagree": 0}, "on_each_pair's_order": {"agree": 6, "disagree": 0}, "mean_difference": 0.115, "mean_absolute_difference_as_percent_of_the_mean_size": 25.6, "mean_absolute_difference_in_changes_between_members_as_percent_of_their_mean_size": 11.8}, "RPBE against HSE06": {"on_each_member's_sign": {"agree": 4, "disagree": 0}, "on_each_pair's_order": {"agree": 6, "disagree": 0}, "mean_difference": 0.275, "mean_absolute_difference_as_percent_of_the_mean_size": 61.1, "mean_absolute_difference_in_changes_between_members_as_percent_of_their_mean_size": 3.5}}}]}